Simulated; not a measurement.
{"formula": "Lu2Ni3B6", "space_group": "Cmmm", "property": "plasma frequency and Fermi velocity", "method": {"name": "r²SCAN", "program": "The DFT code and BoltzTraP2 26.3.1", "known_error": "In our tests on 28 metals, its plasma frequencies missed the measured ones by 13% in the median and were mostly too high, most of all in the magnets Fe and FeSn, at 1.7 and 2.6 times the measured."}, "notes": ["BoltzTraP2 interpolated the bands from 771 irreducible k-points. The sums over the Fermi surface are at 300 K, without spin–orbit coupling. The plasma frequency is Drude's, unscreened. All electrons are taken to have one mean free path λ, which isn't calculated. Correlations that make electrons heavier are left out.", "These are the figures of the magnetic order that is given, and can change much with that order."], "caution": "The crystal's structure or ground state is in some doubt; see the notes after the results.", "structure": {"cell": {"a": 7.598, "b": 8.557, "c": 3.401}, "sites": [["Lu", "4i", 0, 0.2239, 0], ["Ni", "2c", 0.5, 0, 0.5], ["Ni", "4g", 0.2737, 0, 0], ["B", "4h", 0.1125, 0, 0.5], ["B", "8q", 0.2331, 0.3497, 0.5]], "relaxed_in": "r²SCAN", "starting_structure": "a measured one from the Crystallography Open Database"}, "values": {"plasma_frequency_eV": 3.42, "rms_fermi_velocity_1e5_m_per_s": 3.6, "resistivity_times_mean_free_path_1e-16_ohm_m2": 17.1, "lowest_plasma_frequency_eV": 2.78, "highest_plasma_frequency_eV": 3.71, "resistivity_times_mean_free_path_along_best_axis_1e-16_ohm_m2": 14.2, "resistivity_times_mean_free_path_along_worst_axis_1e-16_ohm_m2": 22.6, "spin_polarisation_of_current_percent": 6}, "ground_state": {"method": "r²SCAN", "program": "dft", "energy_above_hull_meV_per_atom": 0, "magnetic_order": "ferromagnetic", "kind_of_order_is_decided_in_this_method": false}, "notes_on_the_results": {"notes": ["The plasma frequency is 3.71 eV along c, 3.69 along b and 2.78 along a, with a root mean square of 3.42.", "The resistivity times λ is 14.2 × 10⁻¹⁶ Ω m² along b, 16.4 along c and 22.6 along a, with a harmonic mean of 17.1.", "The mean plasma frequency is 2.49 eV for the majority spin and 2.34 eV for the minority spin, which add in squares. In these sums the two spins have 0.20 and 0.15 states per eV and atom, with root-mean-square velocities of 3.47 and 3.76 × 10⁵ m/s. With one relaxation time, the current's spin polarisation is 6%, in favour of the majority spin.", "The remaining notes are on the crystal's structure and ground state.", "The magnetic order is undecided, since the lowest states are too close to rank with confidence. DFT often gives a metal weak moments that the real one lacks, so this one's may not be real."]}, "run_times": {"this_property": ["r²SCAN single point with band energies, 6 runs (11 atoms, 960 k-points, spin-polarised): from 20 s (bands at 118 k-points) to 33 s (bands at 385 k-points) on 16 vCPUs (AMD EPYC), summing to 2.8 min.", "BoltzTraP2, band interpolation and Boltzmann transport, 3 runs (11 atoms, 10 bands): from 6 s (118 irreducible k-points) to 7 s (771 irreducible k-points) on 4 vCPUs (AMD EPYC), summing to 19 s.", "Together these used 45 vCPU-minutes."]}}